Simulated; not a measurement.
{"formula": "ScIn(BO3)2", "space_group": "R-3", "property": "point defect", "of": {"defect": "In on Sc's site"}, "method": {"name": "HSE06 supercell at one k-point, with the atoms held where r²SCAN left them after a search in PBEsol, and corrected for its size", "program": "VASP 6.6.1, with our DFT code for the band gap and the permittivities, and pydefect 0.10.1 for the correction"}, "notes": ["Charges from +2 to −2 were calculated, in a supercell of 80 atoms whose images lie 9.6 Å apart. There, at one mean-value k-point, away from Γ, VASP relaxed 15 defect structures with PBEsol, and then, with r²SCAN, the best at each charge that the defect held. A relaxation stops, often at its first step in the second functional, once it is predicted to gain under 4 meV more in the first or 8 meV in the second, and that gain is counted. One that runs out of steps may have up to 50 meV left. The size correction (after Kumagai and Oba) uses a static permittivity of 10.4 to 10.9 by axis.", "An electron that might trap itself beside it wasn't sought.", "The remaining notes are on the crystal's structure and ground state.", "The gap in r²SCAN is typically 20 to 30% too narrow, by our tests."], "caution": "Some of these results are doubtful; see the notes after them.", "structure": {"cell": {"a": 4.804, "c": 15.387}, "sites": [["Sc", "3a", 0, 0, 0], ["In", "3b", 0, 0, 0.5], ["B", "6c", 0, 0, 0.2503], ["O", "18f", 0.0084, 0.2907, 0.7493]], "relaxed_in": "r²SCAN", "starting_structure": "a calculated one, made by putting other elements into a structure from the Materials Project or the Crystallography Open Database and relaxing it with the learned potential PET-OMat"}, "values": {"stable_charges": null, "transition_levels": null}, "ground_state": {"method": "r²SCAN", "program": "our DFT code", "energy_above_hull_meV_per_atom": 0, "magnetic_order": "none"}, "notes_on_the_results": {"notes": ["VASP then ran HSE06 on four of the defect's structures and on the perfect cell, with the atoms held. Those are the states that were stable in r²SCAN or might become so, and the hybrid hasn't tested any other charge. The valence-band top is the perfect cell's highest level, moved by r²SCAN's step from its k-point to the true top, and the gap of 6.0 eV is HSE06's by our DFT code.", "Its levels in HSE06 aren't settled, since the study in r²SCAN, with self-interaction taken out, traps a hole on it, and the hybrid binds it less than that study does, and by under 0.6 eV if at all, on a structure from that study.", "Counting from the valence-band top, the study from r²SCAN's energies, in the same gap, has (+1/0) at 0.55 eV; (0/−2) at 5.68 eV. That study's energy at a charge of +1 isn't plain r²SCAN's, whose self-interaction tends to spread a carrier. The trapped hole's energy is taken from its orbital, as calculated in the same structure without that carrier. Not all of that study's levels are settled.", "These further numbers aren't settled. By HSE06's own states, at +1, 0, −1 and −2, (+1/0) lies 0.03 eV inside the valence band, and (0/−2) lies 0.30 eV below the conduction-band bottom."], "on_the_method": {"known_error": "This sort of defect wasn't checked systematically, but donors' levels deeper than 0.1 eV were 0.3 eV from measured ones on average, and anion vacancies' 0.5 eV."}}, "run_times": {"this_property": ["Our DFT code, r²SCAN single point (10 atoms, 100 k-points): 7 s on 4 vCPUs (Intel Xeon Platinum 8488C).", "Our DFT code, HSE06 single point with band energies (10 atoms, 4×4×4 k-mesh, bands at 1 k-point): 16 s on 16 vCPUs (AMD EPYC).", "Our DFT code, r²SCAN single point with band energies (10 atoms, 196 k-points, bands at 4 k-points): 6 s on 4 vCPUs (Intel Xeon).", "Our DFT code, r²SCAN DFPT Γ-point phonons, permittivity and Born charges with their ground state (10 atoms, 100 k-points, further k-points of its own for the field's response): 15 s on 16 vCPUs (AMD EPYC).", "pydefect, finite-size charge corrections, 21 runs: 2 to 5 s each on 4 vCPUs (AMD EPYC), summing to 61 s.", "Its runs, timed or not, include those on the perfect crystal, and the semilocal search for the defect's structures."]}}